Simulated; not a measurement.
{"property": "capture of carriers at a defect's level", "host": "monoclinic HfO₂", "formula": "HfO2", "space_group": "P2_1/c", "defect": "a vacancy of Hf", "symbol": "v_Hf", "level": "(-1/-2)", "method": "Every value is calculated by DFT, and not measured, in our plane-wave PAW DFT code. Each is under its method's name: the screened hybrid HSE06; DD-r²SCAN, which is r²SCAN with a share of 1/ε∞ = 0.22 of unscreened exact exchange; the middle-range hybrid HISS; or plain r²SCAN, whose gap is too narrow. The cell has 144 sites, on r²SCAN's lattice, with one mean-value k-point and smooth cutoffs centred on 510 eV (HSE06 and HISS) and 540 eV (DD-r²SCAN and r²SCAN). Each charge's start came from a search of many sites, shapes and spins in r²SCAN and HSE06, on an earlier build. HSE06 relaxed those starts. To find two states that a downhill path joins, one charge's structure is then given the other charge and relaxed. Each method relaxed both states at those spins, and followed each along the line through the minima, with closed shells kept unpolarised. Lower electronic states were searched for at both minima's structures, and not at the other points. The points take a looser SCF tolerance than the default, which moved a test's energy by under 0.2 meV. Where the carrier leaves its orbital on the defect, the difference of the two curves is extended as a straight line. Levels have Kumagai and Oba's correction (Phys. Rev. B 89, 195205), and count from that method's own band edges. The ions beyond the cell are added, as a second vibration that a point charge displaces, to the relaxation energies, Huang–Rhys factors, light, barriers and cross-sections. Cross-sections follow Alkauskas, Yan and Van de Walle (Phys. Rev. B 90, 075202), on each method's anharmonic curves. All take HSE06's electron–phonon coupling with the bands within 26 meV of the edge, uncorrected for the cell's charge, and a point charge's Sommerfeld factor at HSE06's harmonic mean mass. That analysis is by our own code. There is no spin–orbit coupling, dispersion term, vibrational entropy or narrowing of the gap by vibrations.", "lab_check": {"result": "This kind missed most of the marks that were set before it was compared with measurements. Only its levels passed. The figures are HSE06's, mostly for Si, Ge and GaN, and no gate oxide or silicon nitride was checked.", "levels": "Passed in HSE06 and DD-r²SCAN, and missed in the other two. 55 of 57 were found, and missed by 0.13 eV on average (10% of the gap), and by up to 0.67. DD-r²SCAN's missed by 0.13, HISS's by 0.18 and r²SCAN's by 0.28. Differences within a host missed by 0.14 eV, which is 90% of their mean size, though those over 0.2 eV had the right sign in 93% of pairs. The only three in oxides (Ga₂O₃ and ZnO) were all about 0.4 eV too shallow (34 to 71% of their depth). HSE06's gaps of GaN and AlN are 8% too narrow, and the other hybrids' 5 to 16% too wide. Oxides' gaps may be further off.", "relaxation_energies": "Missed. 20 were too large by 0.17 eV on average (53% of the measured mean), as an offset and not a factor, and the other hybrids' were larger still. In GaN about 0.07 eV of that comes from how the measured ones are defined. Changes within a host were good to 28%, and those over 0.1 eV had the right sign in 96% of pairs. Ten phonon energies were 37% too low, largely as they leave out the ions beyond the cell.", "light": "Missed. All 16 energies were too low, by 0.45 eV on average (17%; DD-r²SCAN's missed by 12% and HISS's by 11%) and by up to 1.3 in ZnO, though changes over 0.2 eV within a host all had the right sign. Ten widths in GaN were within 11% on average, but their order was unreliable.", "cross_sections": "Missed badly. 30 of 44 got a value. The 16 that release under three times their relaxation energy were off by a median factor of 10, and by up to 10⁵. The other 14 were off by a median factor of about 6,000, and by up to 10¹⁰ or more, nearly all too low, as were all 7 at attractive centres.", "barriers": "Missed. The cross-sections' own had a value for only 11, which missed by 0.02 eV on average, or as much as their size. Of the 16 classical barriers on the curves, 8 were under 0.1 eV, and the rest were 0.12 to 2.3 eV. So a high barrier or a small cross-section here doesn't show that the real capture is slow."}, "known_error": "A random sample, of 69 levels of 25 defects, was repeated in HSE06 in a cell about twice as large, at one k-point. In gaps over 2 eV the levels moved by 0.3% of the gap on average, the relaxation energies by 1.5% of their mean and the barriers by 5% of theirs. In narrower gaps those were 1.3%, 7% and 27%, the last mostly in a few cases. Cross-sections typically moved under twofold, but at worst by over 10⁵ (in Ge). By the later, fuller set of those repeats, about one in nine distances between the minima, and one in seven Huang–Rhys factors, moved by 10% or more. Searching 26 crossings in all coordinates changed their barriers by about 20% of their mean, and lowered 5 by over 0.1 eV. In a small cell, VASP's HSE06 repeated 172 sums of the two relaxation energies to 0.3% of their mean in the wider gaps, and to 0.5% in the narrower. In one more it ended in another electronic state, and was 55% higher. A barrier that rests on an extended curve is rough. Searching 61 defects again, with three times the random moves, found a lower state at 7 of their 183 stable charges (4%).", "definitions": "Q is the mass-weighted distance along the straight line from the higher charge's minimum (x = 0) to the lower's (x = 1). A charge's relaxation energy is its energy at the other's structure above its own minimum. Its phonon energy is from the cell's curvature along Q about that minimum, and its Huang–Rhys factor counts the phonons in its relaxation. A barrier on the curves is the least classical energy at which the two states meet, with the carrier at its band's edge. Tunnelling or a crossing off the line can make a real activation energy far lower, and a repulsive centre's field adds to it. Marcus's is (released − λ)²/4λ, for the mean relaxation energy λ, where the two are within twofold. A capture is inverted if it releases more than the final charge's relaxation energy. Light's energies are vertical ones, between the level and that band's edge. They're given where they lie in the gap and both charges keep the carrier on the defect, and don't show that it glows. A width is at half height, for a Gaussian. It takes one vibration along the line for all those in the cell, and so is narrower than they would give wherever soft and stiff ones both take part. A cross-section is for direct capture by many phonons alone, into one final structure, and is the coefficient over √(3kT/m), with the density-of-states mass. It leaves out capture through excited or hydrogen-like states, other vibrations, Auger capture and light, so a real one can be far larger. The carrier is taken to be in its band, though many oxides trap holes by themselves. A host's atom between the sites, with an empty site beside it, has sometimes just swung aside by about 1 Å, with its bonds whole. A small v is a vacancy.", "notes_with_values_in_HSE06_unless_they_name_another_method": ["In this host HSE06 traps a hole with no defect, about 0.11 eV from its band's edge. So a defect binds one only by as much as its level is deeper than that.", "Some of these results are doubtful; see the notes after them."], "band_gap_eV": {"HSE06": 5.72, "DD-r²SCAN": 6.58, "HISS": 6.58, "r²SCAN": 4.59}, "level_above_valence_band_eV": {"HSE06": 2.44, "DD-r²SCAN": 2.88, "HISS": 3.0, "r²SCAN": 1.58}, "distance_between_the_minima_u½Å": {"HSE06": 5.45, "DD-r²SCAN": 5.69, "HISS": 5.73, "r²SCAN": 5.14}, "longest_move_of_an_atom_Å": {"HSE06": 0.84, "DD-r²SCAN": 0.89, "HISS": 0.88, "r²SCAN": 0.8}, "part_of_each_relaxation_energy_from_ions_beyond_the_cell_eV": 0.28, "states": [{"charge": -1, "net_spin_μB": 1, "structure_in_HSE06": "One O lies between the sites, with 1 O at 1.30 Å and 1 Hf at 2.73 Å. A 7-fold site of Hf is empty, 1.38 Å from the O. A 3-fold site of O is empty, 1.31 Å from the O. The two empty sites are 2.05 Å apart.", "relaxation_is_a_rough_one_from_an_extended_curve_in": "r²SCAN", "relaxation_energy_eV": {"HSE06": 1.73, "DD-r²SCAN": 1.82, "HISS": 1.91, "r²SCAN": 1.37}, "phonon_energy_meV": {"HSE06": 19, "DD-r²SCAN": 19, "HISS": 20, "r²SCAN": 19}, "Huang_Rhys_factor": {"HSE06": 78.0, "DD-r²SCAN": 82.0, "HISS": 86.0, "r²SCAN": 60.0}}, {"charge": -2, "net_spin_μB": 0, "structure_in_HSE06": "A 7-fold site of Hf is empty. Of the host's other atoms, these have drawn together: O–O from 2.83 to 1.45 Å.", "relaxation_energy_eV": {"HSE06": 1.93, "DD-r²SCAN": 2.02, "HISS": 2.09, "r²SCAN": 1.77}, "phonon_energy_meV": {"HSE06": 29, "DD-r²SCAN": 30, "HISS": 30, "r²SCAN": 28}, "Huang_Rhys_factor": {"HSE06": 60.0, "DD-r²SCAN": 61.0, "HISS": 63.0, "r²SCAN": 56.0}}], "electron_capture": {"reaction": "v_Hf(-1) + e⁻ → v_Hf(-2)", "centre": "repulsive", "energy_released_eV": {"HSE06": 3.28, "DD-r²SCAN": 3.7, "HISS": 3.58, "r²SCAN": 3.01}, "Marcus's_barrier_eV": {"HSE06": 0.29, "DD-r²SCAN": 0.41, "HISS": 0.31, "r²SCAN": 0.33}, "emitted_light_eV": {"HSE06": 1.36, "DD-r²SCAN": 1.68, "HISS": 1.49, "r²SCAN": 1.24}, "its_width_at_0_K_eV": {"HSE06": 0.49, "DD-r²SCAN": 0.48, "HISS": 0.49, "r²SCAN": 0.49}, "absorbed_light_that_frees_the_carrier_eV": {"HSE06": 5.02, "DD-r²SCAN": 5.52, "HISS": 5.49}, "doubts_on_the_cross_section": "With the coupling at v_Hf(-1) instead, HSE06 gives 2.3e-22 cm².", "direct_multiphonon_cross_section_at_300_K_cm²": {"HSE06": 1.3e-20, "DD-r²SCAN": 2.5e-23, "HISS": 1.2e-21, "r²SCAN": 8.8e-20}, "its_range_among_the_hybrids_in_decades": 2.7, "in_HSE06": {"coupling_eV_per_u½Å": 0.042, "coupling_taken_at": "v_Hf(-2)", "Sommerfeld_factor_at_300_K": 0.009, "coefficient_at_300_K_cm³_per_s": 1.2e-13, "cross_section_cm²": {"150 K": 3.5e-22, "450 K": 1.5e-19}, "its_activation_energy_near_300_K_eV": 0.15}}, "hole_capture": {"reaction": "v_Hf(-2) + h⁺ → v_Hf(-1)", "centre": "attractive", "energy_released_eV": {"HSE06": 2.44, "DD-r²SCAN": 2.88, "HISS": 3.0, "r²SCAN": 1.58}, "barrier_rests_on_an_extended_curve_in": "HSE06, DD-r²SCAN, HISS and r²SCAN", "barrier_on_the_curves_eV": {"r²SCAN": 0.01}, "Marcus's_barrier_eV": {"HSE06": 0.05, "DD-r²SCAN": 0.12, "HISS": 0.12, "r²SCAN": 0.0}, "emitted_light_eV": {"HSE06": 0.7, "DD-r²SCAN": 1.06, "HISS": 1.08}, "its_width_at_0_K_eV": {"HSE06": 0.5, "DD-r²SCAN": 0.51, "HISS": 0.53}, "absorbed_light_that_frees_the_carrier_eV": {"HSE06": 4.36, "DD-r²SCAN": 4.9, "HISS": 5.08, "r²SCAN": 3.35}, "doubts_on_the_cross_section": "A value over 1.4e-14 cm² passes what s-wave scattering allows at 300 K, so it only shows that the capture is very fast.", "direct_multiphonon_cross_section_at_300_K_cm²": {"HSE06": 1.2e-14, "DD-r²SCAN": 3.4e-16, "HISS": 4e-16, "r²SCAN": 2.1e-13}, "its_range_among_the_hybrids_in_decades": 1.5, "in_HSE06": {"coupling_eV_per_u½Å": 0.0097, "coupling_taken_at": "v_Hf(-1)", "Sommerfeld_factor_at_300_K": 30.0, "coefficient_at_300_K_cm³_per_s": 8.2e-08, "cross_section_cm²": {"150 K": 1.2e-14, "450 K": 1.5e-14}, "its_activation_energy_near_300_K_eV": 0.01}}, "agreement_between_methods": {"the_level_lies": {"in the gap's lower half": "HSE06, DD-r²SCAN, HISS and r²SCAN"}, "the_lower_barrier_on_the_curves_is": {"the hole's": "HSE06, DD-r²SCAN, HISS and r²SCAN"}, "the_electron's_capture_is": {"inverted": "HSE06, DD-r²SCAN, HISS and r²SCAN"}, "the_hole's_capture_is": {"inverted": "HSE06, DD-r²SCAN, HISS and r²SCAN"}, "range_of_λ_among_the_hybrids_as_percent_of_its_mean": 9}, "atoms_in_HSE06": {"orbital_that_takes_the_carrier": "By Löwdin's projections at x = 0.43 and one k-point, which can make like atoms differ, it has 53% on O1 (mostly p) and 31% on O2 (mostly p), and 1% on the half of the atoms that is furthest from the defect.", "bonds_and_near_distances_that_change_most_Å_from_-1_to_-2": ["Hf2–O1 3.245 → 2.443", "O1–O7 3.147 → 3.944", "O1–O8 3.617 → 4.297", "Hf1–O1 2.733 → 2.177", "O5–O1 2.954 → 3.398", "Hf3–O2 2.364 → 2.732", "Hf4–O3 2.358 → 2.177", "O1–O2 1.301 → 1.452", "Hf1–O13 2.296 → 2.407"], "shortest_distances_between_a_vacancy's_neighbours_Å": ["O–O 1.30 → 1.45 (2.83 in the perfect crystal)", "O–O 2.55 → 2.75 (2.57 in the perfect crystal)", "O–O 2.73 → 2.73 (2.53 in the perfect crystal)", "O–O 2.79 → 2.77 (2.57 in the perfect crystal)", "O–O 2.85 → 2.86 (2.65 in the perfect crystal)", "O–O 2.90 → 2.85 (2.79 in the perfect crystal)"], "columns": "atom | place at x = 0, in Å from the defect's middle | move to x = 1, in Å | moments at x = 0 and 1, in μB | Bader charges likewise", "nearest_atoms": ["O1 | 0.32 0.39 -0.27 | 0.69 -0.41 0.26 | 0.61 0.00 | -0.24 -0.75", "O2 | 0.31 1.64 -0.65 | 0.27 -0.37 0.12 | 0.31 0.00 | -0.56 -0.72", "O3 | 2.68 -1.17 1.05 | 0.20 -0.05 0.09 | 0.00 0.00 | -1.44 -1.42", "Hf1 | 1.35 0.05 2.24 | -0.03 0.00 -0.10 | 0.00 0.00 | 2.73 2.73", "Hf2 | 1.97 -2.39 -0.55 | -0.06 0.16 0.04 | 0.00 0.00 | 2.74 2.75", "O4 | -0.30 1.01 2.12 | -0.03 -0.01 0.03 | 0.02 0.00 | -1.28 -1.28", "O5 | -1.78 -1.24 -1.55 | 0.01 0.01 0.00 | 0.00 0.00 | -1.33 -1.33", "O6 | -2.24 -1.33 1.26 | -0.01 0.00 0.00 | 0.00 0.00 | -1.34 -1.34", "O7 | -2.22 1.50 -1.76 | 0.02 -0.01 0.01 | 0.00 0.00 | -1.35 -1.35", "O8 | -2.78 1.59 1.15 | -0.02 0.01 0.00 | 0.00 0.00 | -1.36 -1.36", "O9 | 1.12 -1.55 -2.27 | 0.03 -0.06 -0.10 | 0.01 0.00 | -1.36 -1.36", "O10 | 0.14 -3.22 -0.63 | -0.01 0.02 -0.01 | 0.00 0.00 | -1.37 -1.37", "O11 | 0.29 -1.61 2.80 | 0.02 -0.02 -0.02 | 0.00 0.00 | -1.38 -1.38", "O12 | 2.52 1.51 1.01 | 0.12 0.03 0.04 | 0.00 0.00 | -1.41 -1.39", "Hf3 | -0.65 2.46 -2.64 | -0.01 -0.02 -0.02 | 0.01 0.00 | 2.76 2.75", "O13 | 2.58 -1.12 3.78 | 0.01 -0.02 0.02 | 0.00 0.00 | -1.42 -1.41", "Hf4 | 3.62 -2.68 2.61 | 0.00 0.01 -0.01 | 0.00 0.00 | 2.77 2.77"]}, "curves_in_HSE06": {"columns": "x | Q in u½Å | the cell's energy in eV above its own minimum, of v_Hf(-1) | of v_Hf(-2). Brackets mark a point that the curve leaves out, as one charge's electrons are changing their state there or before it, and a dash one that wasn't obtained.", "points": ["-1.24 | -6.75 | 2.649 | (5.261)", "-0.98 | -5.32 | 1.471 | 4.169", "-0.67 | -3.64 | 0.624 | 3.249", "-0.32 | -1.75 | 0.139 | 2.393", "0.00 | 0.00 | 0.000 | 1.641", "0.14 | 0.78 | 0.027 | 1.315", "0.29 | 1.56 | 0.110 | 0.998", "0.43 | 2.34 | 0.249 | 0.699", "0.57 | 3.11 | 0.449 | 0.430", "0.71 | 3.89 | 0.713 | 0.209", "0.86 | 4.67 | 1.046 | 0.057", "1.00 | 5.45 | 1.450 | 0.000", "1.23 | 6.70 | (2.119) | 0.178", "1.41 | 7.70 | – | 0.629", "1.60 | 8.71 | – | 1.422", "1.78 | 9.73 | – | 2.613"]}, "host_crystal": {"primitive_cell_Å": ["5.1136 0.0000 -0.0068", "0.0000 5.1816 0.0000", "-0.8647 0.0000 5.2237"], "supercell_matrix": [[-1, 2, -1], [1, 2, 1], [2, -1, -1]], "nearest_image_Å": 12.4, "means_over_directions_in_r²SCAN": {"optical_permittivity": 4.55, "static_permittivity": 17.6, "mean_longitudinal_optical_phonon_meV": 83}, "masses_of_one_band_and_valley_in_HSE06": {"electron": {"density_of_states": 1.6, "harmonic_mean": 1.3}, "hole": {"density_of_states": 3.1, "harmonic_mean": 2.7}}}, "notes_on_the_results": {"notes_with_values_in_HSE06_unless_they_name_another_method": ["This v_Hf(-2) lies 0.30 eV above the lowest that was found at that charge, and so is metastable. The level between the two charges' lowest states is at 2.13 eV from the valence band's edge.", "v_Hf(-2) is never the lowest charge (a negative U), by at least 0.03 eV: -1 and -4 are equal at 2.10 eV from the valence band's edge.", "In HSE06, DD-r²SCAN, HISS and r²SCAN an atom moves by over 0.6 Å, so one straight vibration describes the change only roughly."]}, "run_times": ["HSE06 relaxation and search for lower electronic states in our DFT code, 3 runs (143 atoms): 31 to 40 s each on one H200.", "HSE06 relaxation and search for lower electronic states in our DFT code (143 atoms): 37 s on one H100.", "HSE06 in our DFT code: both charges' relaxations, the points of both curves, and the searches for lower electronic states (143 atoms): 272 s on one H200.", "HSE06 relaxation of the perfect supercell, and band edges in the primitive cell, in our DFT code (144 atoms): 19 s on one H200.", "HSE06 electron–phonon couplings with the band edges in our DFT code (143 atoms): 157 s on one H200.", "DD-r²SCAN in our DFT code: both charges' relaxations, the points of both curves, and the searches for lower electronic states (143 atoms): 381 s on one H200.", "DD-r²SCAN relaxation of the perfect supercell, and band edges in the primitive cell, in our DFT code (144 atoms): 17 s on one H200.", "HISS in our DFT code: both charges' relaxations, the points of both curves, and the searches for lower electronic states (143 atoms): 397 s on one H200.", "HISS relaxation of the perfect supercell, and band edges in the primitive cell, in our DFT code (144 atoms): 49 s on one H200.", "r²SCAN in our DFT code: both charges' relaxations, the points of both curves, and the searches for lower electronic states (143 atoms): 877 s on 32 vCPUs (AMD EPYC).", "r²SCAN relaxation of the perfect supercell, and band edges in the primitive cell, in our DFT code (144 atoms): 20 s on 32 vCPUs (AMD EPYC)."]}